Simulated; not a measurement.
{"title": "A matched pair for the selective deposition of HfO₂: HfCp₂Cl₂, with no inhibitor, on Cu(111) and on Ta₂O₅", "precursor": "HfCp₂Cl₂ [dichlorobis(cyclopentadienyl)hafnium]", "series": ["Selective deposition: each precursor, with no inhibitor, on two surfaces. The first is bare Cu(111), and the second is amorphous Ta₂O₅ with 4.7 OH per nm²", "Selective deposition: HfCp₂Cl₂ [dichlorobis(cyclopentadienyl)hafnium], with no inhibitor, on two surfaces. The first is bare Cu(111), and the second is each member in turn"], "method": "Plane-wave PAW DFT, on periodic slabs. Learned potentials quenched any glass and proposed the poses and paths, and r²SCAN+rVV10 refined the lowest, so it gives the structures, bond lengths and charges. The other functionals' energies are single points on those structures, with hybrids only where the slab has a gap. A lower pose or path may exist, and only a few sorts of first reaction were searched.", "known_errors": "Such calculations failed our test of whether they predict a measured selectivity. A kinetic rule, which we fixed beforehand, turned their energies into a call of growth on one surface, on the other, or with no selectivity. It was right for 22 of 50 published cases (44%), where always saying “no selectivity” is right for 25. Of the 25 selective cases it got 6 and had 3 backwards, and it called 9 of the other 25 selective. Where all the functionals agreed it was right for 19 of 38. On 24 further cases it got 11, as does that same guess. This tests the slabs, the energies and that rule together, and says nothing of any one energy's accuracy. The simpler comparisons of rates that are given here weren't tested themselves, and neither they nor the methods' agreement should be read as a forecast of whether or where a film grows. Each surface is one small, ideal patch, which is taken to stay as it is. A rate is that of the most reactive site that was found, however scarce, so a face with few such sites can seem as reactive as one with many. Steps, grain boundaries, dirt, later reactions, the precursor's decomposition in the gas and the growth of nuclei are left out, so a ratio of first steps' rates isn't a film's selectivity. This method's transition states missed our check against measurements: r²SCAN+rVV10 put 18 of 19, mostly of small molecules on silicon and metals, lower against the gas than experiments do, and was off by 0.38 eV on average (76% of their mean size, or 3.7 decades in a rate at 250 °C), and rev-vdW-DF2 by 0.30 eV (59%). A second check judged r²SCAN+rVV10's mean errors by pass marks that we fixed beforehand. Its measurements are mostly of small molecules, and its desorptions mostly of weakly bound ones, near 200 K. The 55 free-energy barriers to desorption from metals were 22% off, mostly too high, which passes, but is no better than guessing one value for all (rev-vdW-DF2 was 30% off, mostly too low, and misses). Without Au and Ag r²SCAN+rVV10's error is 32%, which would miss. The 31 on bare oxides and graphite were 18% off, which passes (rev-vdW-DF2 was 29% off, and misses). The 20 prefactors of desorption were 1.5 decades off, mostly too high, which only just passes, but is no better than guessing one value for all. The 16 free-energy barriers to a first reaction on metals were 26% off, mostly too low, which misses (rev-vdW-DF2 was 26% off, mostly too low, and misses). The 14 free-energy barriers to a layer's decomposition on metals were 51% off, mostly too high, which misses, and is no better than guessing one value for all (rev-vdW-DF2 was 50% off, and misses). The worst was four times too high, in a perfect layer that left its fragments no free site, and 3 more layers gave no value. The 10 chances that a precursor reacts at a collision were 4.2 decades off, too high in 8, which misses, and is no better than guessing one value for all (rev-vdW-DF2 was 4.0 decades off, too high in 8, and misses). About half of those references are our estimates from the dose that saturates a face, whereas the calculation is for its best site. The 12 chances that H₂ or CH₄ reacts at a collision with a metal were 1.6 decades off, too high in 12, which passes (rev-vdW-DF2 was 1.0 decades off, too high in 10, and passes). The 43 full layers' densities were 27% off, which misses. On metals the outcome was right for 42 of 43 molecules that react on heating, and 18 of 27 that leave whole, which misses. Another 5 of its slowest cases hadn't ended. No rate was checked for a precursor of Mo, Ru or Hf, on a native oxide, or for any precursor on a layer. The Ta₂O₅ slab isn't in its lowest form. The values here count from the slab as it was prepared, unless they say otherwise.", "definitions": "Energies are electronic ones, in eV, with no zero-point term. A binding energy, a top and a reaction energy count from the surface and the molecule apart, and are negative where they lie lower. A reaction's top is its highest saddle, or what stands in for one, and its products may lie higher still. Its barrier is that top above the whole molecule's bound state, as it's given. No barrier was searched between that state and the gas or a path's start, so the desorption barrier is taken as the binding's size. A reaction's values are those of the site where its path was followed, and its product may lie lower at another. A table of the fastest reaction's rates takes each method's own fastest at each temperature. A star marks what is bound to the surface, and ·H a molecule or ligand that has taken up a hydrogen.", "rates": {"about": "Rates are by transition-state theory, from each named method's energies on r²SCAN+rVV10's structures, with a value for each temperature. The spread is the range of the methods' logarithms. rev-vdW-DF2 and optB88-vdW are close kin, so their agreement shows little. Gases are ideal, with their translation, rigid rotation, symmetry number and spin. Calculated vibrations are r²SCAN+rVV10's harmonic ones, of the whole molecule and of the surface's light atoms that it engages. A small imaginary one counts as real, and any under 50 cm⁻¹ is raised to that. Estimated vibrations come from a rule of ours, which turns a gas's rigid motions into soft vibrations and is fitted to calculated ones, so their prefactors are only typical ones. On 919 calculated states, most of them outside that fit, it misses the free energy's thermal part by 12% on average (about 13-fold in a rate at 280 °C), and by far more with bulky ligands, so it's shifted to match a like calculated state where there is one. Every site is taken to cover 0.2 nm², to match the calculated one, to ignore its neighbours and to trap each molecule that strikes it while it's empty. Desorption follows from that by detailed balance. “At once” marks a constant over kT/h, about 10¹³ s⁻¹, where this theory fails and no spread is given. A reaction's rate is how fast an unreacted site is converted for good, if that were its only reaction. A product can fall back until its by-product leaves, or until a further step uses it up, which is assumed to take a second. Only the time that a site spends unreacted is counted, so a rate can exceed that step's. An H atom that splits off an arriving molecule on a metal is assumed not to return. The rate includes the wait for a molecule, so it can't exceed the collisions, and methods that all reach that limit may still differ on the barrier. Tunnelling, other conformers and a weakly bound molecule's free gliding are left out, so the spread isn't the whole error. These are single steps on an ideal face, and not rates of growth.", "celsius": [150, 250, 350], "pressures_Pa": {"precursor": 10}}, "surfaces": {"Cu(111)": {"is": "bare Cu(111)", "work_function_eV": {"r²SCAN+rVV10": 4.93}}, "Ta₂O₅": {"is": "amorphous Ta₂O₅ with 4.7 OH per nm²", "note": "This is one patch of 1.3 nm² of one glass, whose sites differ from each other and from other patches'.", "slab's_band_edges_from_the_vacuum_eV": {"r²SCAN+rVV10": {"highest_filled": -6.63, "lowest_empty": -2.87}, "HSE06-D3(BJ)": {"highest_filled": -7.41, "lowest_empty": -2.54}}}}, "precursor_on_the_clean_surfaces": {"Cu(111)": {"cell": "0.88 nm², 64 atoms before the gas, 4×4 k-points and 510 eV", "whole_molecule": {"held_by": "1 bond between its Cl and the face's Cu", "shortest_distances_Å": {"its Cl to the face's Cu": 2.51}, "bader_charge_of_the_bound_molecule_e": -0.02, "binding_energy_eV": {"r²SCAN+rVV10": -1.0, "rev-vdW-DF2": -0.75, "optB88-vdW": -0.94, "spread": "0.25 eV (25%)"}, "vibrations": "calculated", "desorption": {"log10_prefactor_per_second_at_250_C": 17.2, "log10_rate_constant_per_second": {"r²SCAN+rVV10": [6.4, 8.5, 9.9], "rev-vdW-DF2": [9.3, 10.9, 11.9], "optB88-vdW": [7.2, 9.1, 10.4], "spread": [2.9, 2.4, 2.0]}}}, "fastest_reaction_by_r²SCAN+rVV10_at_250_C": {"equation": "HfCp₂Cl₂ → C₁₀H₉Cl₂Hf* + H*, by C–H scission", "doubts": ["Some of these results are doubtful; see the notes after them."], "sort": "scission of one of its C–H bonds", "lengths_at_its_top_Å": {"C–H, parting": 1.64}, "bader_charge_of_the_gas's_atoms_at_its_end_e": -0.86, "barrier_eV": {"r²SCAN+rVV10": 1.09, "rev-vdW-DF2": 1.4, "optB88-vdW": 1.6, "spread": "0.51 eV (47%)"}, "reaction_energy_eV": {"r²SCAN+rVV10": -0.9, "rev-vdW-DF2": -0.19, "optB88-vdW": -0.17, "spread": "0.73 eV (81%)"}, "vibrations": "calculated", "log10_prefactor_per_second_at_250_C": 12.1, "notes_on_the_results": {"doubts": ["By r²SCAN+rVV10 at 250 °C its H could return within a second, so its rate holds only if that H is carried off."]}}, "log10_rate_of_the_fastest_reaction_per_site_per_second": {"r²SCAN+rVV10": [1.0, -1.3, -1.3], "rev-vdW-DF2": [-6.1, -6.7, -5.8], "optB88-vdW": [-5.1, -6.6, -5.9], "spread": [7.1, 5.4, 4.6]}, "other_reactions": [{"equation": "HfCp₂Cl₂ → Hf(C₅H₅)₂Cl* + Cl*", "r²SCAN+rVV10": {"reaction_energy_eV": -0.88}, "notes_on_the_results": {"doubts": ["At 250 °C its product mostly falls back."]}}, {"equation": "HfCp₂Cl₂ → Hf(C₅H₅)Cl₂* + C₅H₅*", "doubts": ["Some of these results are doubtful; see the notes after them."], "r²SCAN+rVV10": {"reaction_energy_eV": -1.23}, "notes_on_the_results": {"doubts": ["At 250 °C its product mostly falls back.", "A stretch of its way has no located saddle, and a higher one may lie there.", "One of its bonds parts where no saddle was located, so its saddle is that of another stage.", "On its path the molecule comes near its periodic image, so the values include that contact."]}}]}, "Ta₂O₅": {"cell": "1.27 nm², 102 atoms before the gas, 1×1 k-points and 540 eV", "whole_molecule": {"held_by": "2 hydrogen bonds between its Cl and the face's H", "shortest_distances_Å": {"its Cl to the face's H": 2.14}, "bader_charge_of_the_bound_molecule_e": 0.08, "binding_energy_eV": {"r²SCAN+rVV10": -1.47, "rev-vdW-DF2": -1.27, "optB88-vdW": -1.58, "HSE06-D3(BJ)": -1.75, "ωB97M-V": -1.6, "spread": "0.48 eV (33%)"}, "vibrations": "calculated", "desorption": {"log10_prefactor_per_second_at_250_C": 18.3, "log10_rate_constant_per_second": {"r²SCAN+rVV10": [2.0, 5.1, 7.2], "rev-vdW-DF2": [4.4, 7.0, 8.8], "optB88-vdW": [0.7, 4.1, 6.3], "HSE06-D3(BJ)": [-1.3, 2.5, 5.0], "ωB97M-V": [0.5, 3.9, 6.2], "spread": [5.7, 4.5, 3.8]}}}, "fastest_reaction_by_r²SCAN+rVV10_at_250_C": {"equation": "O–H* + HfCp₂Cl₂ → O–Hf(C₅H₅)₂Cl* + HCl", "sort": "exchange of its Cl with the face's O–H", "lengths_at_its_top_Å": {"O–H, parting": 1.09, "H–Cl, forming": 1.71, "Hf–O, forming": 2.07}, "barrier_eV": {"r²SCAN+rVV10": 0.69, "rev-vdW-DF2": 0.64, "optB88-vdW": 0.7, "HSE06-D3(BJ)": 0.82, "ωB97M-V": 0.82, "spread": "0.18 eV (26%)"}, "the_same_with_the_product_settled_to_a_lower_form_which_the_rates_do_not_use_eV": {"r²SCAN+rVV10": -0.64, "rev-vdW-DF2": -0.57, "optB88-vdW": -0.79, "HSE06-D3(BJ)": -0.82, "ωB97M-V": -0.72, "spread": "0.25 eV (39%)"}, "desorption_barrier_of_the_by_product_eV": {"r²SCAN+rVV10": 0.42, "rev-vdW-DF2": 0.39, "optB88-vdW": 0.46, "HSE06-D3(BJ)": 0.45, "ωB97M-V": 0.38, "spread": "0.08 eV (19%)"}, "vibrations": "calculated and estimated", "log10_prefactor_per_second_at_250_C": 11.5}, "log10_rate_of_the_fastest_reaction_per_site_per_second": {"r²SCAN+rVV10": [3.9, 4.0, 3.3], "rev-vdW-DF2": [3.9, 3.1, 2.2], "optB88-vdW": [3.9, 4.0, 3.8], "HSE06-D3(BJ)": [2.7, 3.9, 3.9], "ωB97M-V": [2.7, 3.8, 3.3], "spread": [1.2, 0.9, 1.7]}, "other_reactions": [{"equation": "HfCp₂Cl₂ → Hf(C₅H₅)₂Cl* + Cl*", "r²SCAN+rVV10": {"reaction_energy_eV": -1.37}, "notes_on_the_results": {"doubts": ["At 250 °C its product mostly falls back."]}}, {"equation": "HfCp₂Cl₂ → HfC₁₀H₁₀Cl* + Cl*", "r²SCAN+rVV10": {"reaction_energy_eV": -1.7}, "notes_on_the_results": {"doubts": ["At 250 °C its product mostly falls back."]}}, {"equation": "O–H* + HfCp₂Cl₂ → O–Hf(C₅H₅)Cl₂* + CpH"}]}}, "comparison": {"about": "These are calculated steps on ideal slabs, and no forecast of whether or where a film grows, even where the methods agree. A rule that we built on such steps called 22 of 50 published cases of selective deposition rightly (44%), where always saying “no selectivity” gets 25. What follows comes from the same states as the rates above. The precursor's uptake is how often an empty site gains it for at least a second. Where the bound molecule stays that long, every collision is assumed to count, less any that a calculated saddle before that state turns back. Otherwise it's the collisions times the chance of its likeliest reaction that leaves its central atom there. It has a range where a product can fall back or carry that atom off, or where the whole molecule, if it ignored its neighbours, would fill most sites but leaves within a second, as the further step that uses that state up takes a second or no time. Where r²SCAN+rVV10 has a by-product leave within that second, its calculated exit is the further step, and gives no range.", "log10_of_the_precursor's_uptake_on_Cu(111)_over_that_on_Ta₂O₅": {"r²SCAN+rVV10": ["-3.1 to 0.0", "-5.3 to 0.1", "-4.6 to 0.5"], "rev-vdW-DF2": ["-10.1 to -3.2", "-9.8 to -2.7", "-8.0 to -2.0"], "optB88-vdW": ["-9.2 to -2.0", "-10.7 to -2.6", "-9.7 to -2.8"], "spread": [7.0, 5.4, 5.1]}, "at_250_C": "By r²SCAN+rVV10, on Cu(111) the precursor is taken up by reacting (HfCp₂Cl₂ → C₁₀H₉Cl₂Hf* + H*, by C–H scission), at about 10^-1 s⁻¹, or at about 10^4 s⁻¹ if the product of another path (HfCp₂Cl₂ → Hf(C₅H₅)₂Cl* + Cl*), which can fall back, is used up at once. On Cu(111) that holds only if the H that it loses doesn't return, which is unlikely unless it reacts further, as the step is uphill in free energy even with that H gone as H₂. On Ta₂O₅ the precursor is taken up by reacting (O–H* + HfCp₂Cl₂ → O–Hf(C₅H₅)₂Cl* + HCl), at about 10^4 s⁻¹. Its calculated uptake is left undecided between the two by r²SCAN+rVV10, but at least tenfold faster on Ta₂O₅ by rev-vdW-DF2 and optB88-vdW."}, "run_times": {"about": "Measured hours of all the calculations that this pair draws on, most of which other records share. A card is a GPU.", "programs": ["dft", "dft", "PET-MAD-S 1.6.0", "simple-dftd3 1.7"], "r²SCAN+rVV10": {"core_hours": 1024.75}, "rev-vdW-DF2": {"core_hours": 42.62}, "optB88-vdW": {"core_hours": 37.98}, "HSE06-D3(BJ)": {"core_hours": 97.39, "card_hours": 0.01}, "ωB97M-V": {"core_hours": 193.25, "card_hours": 0.02}, "searches, and other runs": {"core_hours": 231.74, "card_hours": 0.14}}}